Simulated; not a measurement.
{"formula": "MoSi2", "space_group": "I4/mmm", "property": "Bader charges", "method": {"name": "r²SCAN, with Bader's analysis of the density", "program": "our DFT code", "known_error": "In our tests on over 100 crystals, our DFT code's and VASP's mean charges of an element differed by 0.01 e in the median, and by about 0.3 e at most, in perchlorates, where our DFT code's match a calculation with all the electrons."}, "notes": ["A Bader charge is not an oxidation state: in a salt it's usually smaller, and in an alloy it also counts how the atoms share the space.", "Our own script averages the atoms' charges, and gives any maximum of the density on a bond between two like atoms of a non-metal or metalloid to those atoms.", "Electrons between the atoms, as in an electride, count as an atom's unless the density has a maximum there."], "structure": {"cell": {"a": 3.202, "c": 7.819}, "sites": [["Mo", "2a", 0, 0, 0], ["Si", "4e", 0, 0, 0.3353]], "relaxed_in": "r²SCAN", "starting_structure": "a measured one from the Crystallography Open Database"}, "values": {"mean_charges_e": {"Mo": 0.16, "Si": -0.08}, "mean_basin_volumes_Å3": {"Mo": 14.3, "Si": 12.9}}, "ground_state": {"method": "r²SCAN", "program": "our DFT code", "energy_above_hull_meV_per_atom": 0, "magnetic_order": "none"}, "run_times": {"this_property": ["Our DFT code, r²SCAN single point with Bader charges (3 atoms, 5,400 k-points): 10 s on 4 vCPUs (AMD EPYC)."]}}